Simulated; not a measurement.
{"formula": "HoNi4Cd", "space_group": "F-43m", "property": "magnetic moments under pressure", "method": {"name": "r²SCAN, from cells of slightly less and more volume with the shape and atoms relaxed, at 0 K", "program": "our DFT code", "known_error": "In our tests of r²SCAN on three strongly magnetic metals, the net moment's fall with pressure was within 12% of the measured one in two of them, but three times too small in YFe₂, and in 29 crystals whose d ln m/d ln V was 1 or more, another meta-GGA found no magnetic order in half, and typically differed by a factor of two in the rest; none of those tests used our PAW files with 4f in the core."}, "notes": ["The remaining notes are on the crystal's structure and ground state.", "Ho is calculated as trivalent, with its 4f electrons held in the core, so their moment and levels are left out. Its PAW file is pslibrary's, regenerated with an added f projector that was set by agreement with VASP."], "caution": "Some of these results are doubtful; see the notes after them.", "values": {"log_moment_slope_with_log_volume": null, "hydrostatic_bulk_modulus_GPa": 147}, "structure": {"cell": {"a": 6.939}, "sites": [["Ho", "4a", 0, 0, 0], ["Ni", "16e", 0.624, 0.624, 0.624], ["Cd", "4c", 0.25, 0.25, 0.25]], "relaxed_in": "r²SCAN", "starting_structure": "a calculated one from the Materials Project"}, "ground_state": {"method": "r²SCAN", "program": "our DFT code", "energy_above_hull_meV_per_atom": 0, "magnetic_order_without_4f_moments": "ferromagnetic", "kind_of_order_is_decided_in_this_method": false}, "notes_on_the_results": {"notes": ["With 2% less and more volume (steps of 0.02 in ln V), and the shape and atoms relaxed, in the same magnetic order, the pressure changes by +3.06 and −2.81 GPa, which is a bulk modulus of 147 GPa.", "The integral of the spin density's size, which is 0.17 μB per atom, changes by −17.79% when squeezed and by +10.12% when stretched. Those make no single slope, as where the spin state changes. The squeezed side alone gives a d ln m/d ln V of 8.90 and the stretched side 5.06, and neither counts as a result.", "The remaining notes are on the crystal's structure and ground state.", "The magnetic order is undecided, since the lowest states are too close to rank with confidence. DFT often gives a metal weak moments, outside its 4f shells, that the real one lacks, so this one's may not be real. In the real crystal, ordered 4f spins can induce such weak moments, and set their order."]}, "run_times": {"this_property": ["Our DFT code, r²SCAN relaxation in a fixed cell, 3 runs (6 atoms, 1,024 k-points, spin-polarised): from 11 s (1 step) to 16 s (3 steps) on 16 vCPUs (AMD EPYC), summing to 42 s."]}}